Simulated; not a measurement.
{"formula": "HfV2", "space_group": "Fd-3m", "property": "sound speeds, the Debye temperature, and rough estimates of the thermal conductivity", "method": {"name": "Christoffel's equation for sound, starting from the crystal as relaxed in PBE", "program": "dft", "in_general": "The elastic constants, from strained cells in the ground state's own method, give the speeds and the Debye temperature. Cahill's model gives the conductivity of a glass, and Slack's formula a rough one for the crystal, with no scattering calculated and the anharmonicity guessed from Poisson's ratio. In our test on 51 measured crystals, with r²SCAN's elastic constants, Slack's was typically off by a factor of 2.6, either way. The ground state's own program gives the stresses. Our own scripts fit the elastic constants to them, and apply the published formulas."}, "structure": {"origin_choice": 2, "cell": {"a": 7.319}, "sites": [["Hf", "8a", 0.125, 0.125, 0.125], ["V", "16d", 0.5, 0.5, 0.5]], "relaxed_in": "PBE", "starting_structure": "a measured one from the Crystallography Open Database"}, "values": {"longitudinal_sound_speed_of_a_polycrystal_in_km/s": null, "shear_sound_speed_of_a_polycrystal_in_km/s": null, "Debye_mean_of_the_sound_speeds_in_km/s": null, "highest_sound_speed_in_any_direction_in_km/s": null, "lowest_sound_speed_in_any_direction_in_km/s": null, "acoustic_impedance_of_a_polycrystal_in_MRayl": null, "Debye_temperature_from_the_elastic_constants_in_K": null, "least_lattice_thermal_conductivity_at_300_K_by_Cahill's_model_in_W/(m_K)": null, "lattice_thermal_conductivity_at_300_K_by_Slack's_formula_in_W/(m_K)": null}, "notes_on_the_results": {"notes": ["Sound, from the elastic constants by the DFT code's PBE: there are no speeds to give.", "Elastic constants in GPa (atoms relaxed under strains of about 2%): C₁₁ = 141, C₁₂ = 145, C₄₄ = −1.1.", "The crystal is mechanically unstable, and has no moduli: a strain in the proportions ε₁ = ε₂ = −0.5, ε₃ = 1 lowers its energy."]}, "run_times": {"this_calculation": ["PBE relaxation in a fixed cell for the elastic constants, 2 runs (6 atoms, 13×13×13 k-mesh, 3 steps): 12 to 38 s each on 16 vCPUs (AMD EPYC)."]}}